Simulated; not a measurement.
{"formula": "Ag2PbRuCl8", "space_group": "P-1", "property": "altermagnetism and spin splitting", "method": {"name": "r²SCAN+rVV10", "program": "dft", "known_error": "Its classing of a given order agreed with a second analysis for all 137 antiferromagnets in our tests, so it is as sure as the calculated order and structure."}, "notes": ["The values leave out spin–orbit coupling.", "The remaining notes are on the crystal's structure and ground state.", "Without a U, the gap in r²SCAN+rVV10 of a compound with moments on an open d shell can be several times too narrow.", "The magnetic orders were compared without spin–orbit coupling, which is strong on Ru, and can change which is lowest.", "r²SCAN+rVV10 can choose the wrong magnetic order, or give one to a crystal that really has none."], "caution": "The crystal's structure or ground state is in some doubt; see the notes after the results.", "values": {"is_altermagnet": false, "largest_spin_moment_within_a_sphere_μB": 1.11}, "structure": {"cell": {"a": 6.356, "b": 6.137, "c": 8.111, "alpha": 66.6, "beta": 87.78, "gamma": 78.8}, "sites": [["Ag", "2i", 0.4735, 0.2484, 0.2249], ["Pb", "1a", 0, 0, 0], ["Ru", "1b", 0, 0, 0.5], ["Cl", "2i", 0.0308, 0.2984, 0.2095], ["Cl", "2i", 0.1389, 0.2198, 0.6332], ["Cl", "2i", 0.3438, 0.8047, 0.4806], ["Cl", "2i", 0.4268, 0.7282, 0.0883]], "relaxed_in": "r²SCAN+rVV10", "starting_structure": "a calculated one from the Alexandria database"}, "ground_state": {"method": "r²SCAN+rVV10", "program": "dft", "energy_above_hull_meV_per_atom": 40, "magnetic_order": "antiferromagnetic"}, "notes_on_the_results": {"notes": ["In the calculated order, spins are opposed in all of the Ru–Ru pairs at 6.14 Å and in all at 6.36 Å. The real crystal's pattern can be another.", "It isn't an altermagnet, since a translation takes one spin's atoms to the other's, which makes the two spins' bands the same at every k-point. None of the orders that were searched is one.", "The remaining notes are on the crystal's structure and ground state.", "The crystal's relaxation moved far from the starting structure."]}}